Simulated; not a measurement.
{"formula": "TiRh2Zn", "space_group": "Fm-3m", "property": "orbital make-up of the electronic states", "method": {"name": "r²SCAN, with Löwdin's projections of the states", "program": "our DFT code", "known_error": "In our tests on 61 crystals, our DFT code and VASP agreed within 0.05 eV on a centre and 1 point on a share nine times in ten, but another choice of orbitals often changes a share by 10 to 60% of itself, and typically moves a centre by 0.1 eV, or by 0.3 for an early metal's d and 0.7 for a metal's p."}, "notes": ["Our DFT code projects the states on free atoms' orbitals, made orthogonal by Löwdin's method, and our own script averages over energy, so counts and shares are approximate.", "A shell's centre is the mean energy of the middle 80% of its filled states, over all its element's atoms, and its marks are the means around their 10% and 90% points. Its count includes its share of the bonds, so a formally empty shell has one too.", "In our tests against measurement (in arXiv:1505.05245 and arXiv:2007.11150), r²SCAN put the d states of Zn and Cd 1.6 to 3.2 eV too high.", "Energies are from the Fermi level, and states are counted down to −12 eV, or −17 for Ti 3d and Zn 3d. A shell may have gaps between its marks, so its centre is a mean and needn't be a level. Weight in a distant band can pull a mark far out, and the centre too.", "Densities of states are of both spins, and are converged to about 5%, except beside narrow peaks and in dips. Those at the Fermi level are averaged over about 0.1 eV, so beside a steep edge they take in its tail.", "The rest of the states lies in shells that aren't named, such as most elements' outer s, or in no orbital, as between the atoms. Most metals' empty p shells aren't projected on, so their neighbours' counts and shares take in part of that weight."], "values": {"filled_shells": {"Ti 3d": {"electrons_per_atom": 2.8, "centre_eV": -2.89, "lower_mark_eV": -5.3, "upper_mark_eV": -0.8}, "Rh 4d": {"electrons_per_atom": 8.5, "centre_eV": -3.12, "lower_mark_eV": -5.1, "upper_mark_eV": -1.6}, "Zn 3d": {"electrons_per_atom": 10.0, "centre_eV": -7.31, "lower_mark_eV": -7.4, "upper_mark_eV": -6.5}}, "states_at_the_fermi_level_per_eV_per_atom": 0.11, "mean_states_per_eV_per_atom_in_ranges_from_the_fermi_level": {"−1.5 to 0 eV": 0.45, "−0.3 to 0 eV": 0.09, "0 to 0.3 eV": 0.24, "0 to 1.5 eV": 0.81}, "shares_at_the_fermi_level_percent": {"Ti 3d": 40, "Rh 4d": 40, "Zn 3d": 1, "the rest": 19}, "states_at_the_fermi_level_per_eV_per_atom_of_its_element": {"Ti 3d": 0.18, "Rh 4d": 0.091, "Zn 3d": 0.003}}, "structure": {"cell": {"a": 6.045}, "sites": [["Ti", "4a", 0, 0, 0], ["Rh", "8c", 0.25, 0.25, 0.25], ["Zn", "4b", 0.5, 0.5, 0.5]], "relaxed_in": "r²SCAN", "starting_structure": "a calculated one from the Open Quantum Materials Database"}, "ground_state": {"method": "r²SCAN", "program": "our DFT code", "energy_above_hull_meV_per_atom": 0, "magnetic_order": "none"}, "notes_on_the_results": {"notes": ["Within 1.5 eV of the Fermi level the density of states, per eV and atom and averaged over about 0.1 eV, is highest (1.34) at +0.95 eV. Within 1.5 eV of the Fermi level it is lowest (0.088) at −0.15 eV."]}, "run_times": {"this_property": ["Our DFT code, r²SCAN single point with density of states (4 atoms, 10×10×10 k-mesh, 19×19×19 k-mesh for the density of states): 9 s on 4 vCPUs (AMD EPYC)."]}}